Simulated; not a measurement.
{"formula": "Nb6SI9", "space_group": "P-1", "property": "effective masses", "method": {"name": "r²SCAN+rVV10 without spin–orbit coupling or phonons, as the bare bands' conductivity masses, averaged over each edge's carriers at 300 K", "program": "The DFT code and BoltzTraP2 26.3.1"}, "notes": ["A carrier's mass is the harmonic mean over directions.", "The distance to the next band is the least at one k-point, among the states within 0.1 eV of the edge.", "A density-of-states mass is that of one band with both spins which would hold as many carriers.", "Spin–orbit coupling on its heavy atoms can change the masses markedly.", "The moments are held in their order, which a real crystal may have lost at 300 K. Another order, even of nearly the same energy, can halve or double a heavy mass.", "Values are capped at 50 mₑ. A heavier mass is only rough, and the interpolation's noise can make it far too light.", "Coordinates of k are in the reciprocal axes of the conventional cell.", "The remaining notes are on the crystal's structure and ground state.", "Without a U, the gap in r²SCAN+rVV10 of a compound with moments on an open d shell can be several times too narrow.", "r²SCAN+rVV10 can choose the wrong magnetic order, or give one to a crystal that really has none."], "caution": "Some of these results are doubtful; see the notes after them.", "values": {"electron_mass_mₑ": 11, "electron_masses_by_direction_mₑ": {"at 9° from [111]": 5.0, "at 12° from a": 23, "at 12° from [01−1]": "over 50"}, "electron_density_of_states_mass_mₑ": 8.0, "effective_density_of_conduction_states_at_300_K_per_cm3": 5.7e+20, "conduction_bottom_at": "near k = (−0.06, 0.2, 0.31)", "distance_to_the_next_conduction_band_of_its_spin_eV": 0.15, "distance_to_the_conduction_bottom_of_the_other_spin_eV": 0.01, "hole_mass_mₑ": 5.1, "hole_masses_by_direction_mₑ": {"at 3° from [111]": 3.4, "at 21° from a": 5.9, "at 18° from [01−1]": 8.2}, "hole_density_of_states_mass_mₑ": 2.5, "effective_density_of_valence_states_at_300_K_per_cm3": 1e+20, "valence_top_at": "zone-boundary point k = (0.5, 0, −0.5)", "distance_to_the_next_valence_band_of_its_spin_eV": 0.0, "distance_to_the_valence_top_of_the_other_spin_eV": 0.01}, "structure": {"cell": {"a": 10.022, "b": 10.517, "c": 11.688, "alpha": 105.46, "beta": 104.46, "gamma": 112.39}, "sites": [["Nb", "2i", 0.0207, 0.3508, 0.4092], ["Nb", "2i", 0.1036, 0.4738, 0.6757], ["Nb", "2i", 0.2365, 0.6563, 0.527], ["Nb", "2i", 0.3163, 0.9856, 0.9271], ["Nb", "2i", 0.3902, 0.759, 0.9616], ["Nb", "2i", 0.4759, 0.0561, 0.1865], ["S", "2i", 0.2585, 0.745, 0.7495], ["I", "2i", -0.0024, 0.921, 0.7714], ["I", "2i", 0.1026, 0.8396, 0.4604], ["I", "2i", 0.1505, 0.5084, 0.2573], ["I", "2i", 0.1673, 0.8076, 0.058], ["I", "2i", 0.2445, 0.4425, 0.906], ["I", "2i", 0.3318, 0.4413, 0.5771], ["I", "2i", 0.361, 0.2495, 0.1183], ["I", "2i", 0.4224, 0.1579, 0.777], ["I", "2i", 0.4502, 0.14, 0.4309]], "relaxed_in": "r²SCAN+rVV10", "starting_structure": "a calculated one from the Materials Project"}, "ground_state": {"method": "r²SCAN+rVV10", "program": "dft", "energy_above_hull_meV_per_atom": 0, "magnetic_order": "ferrimagnetic"}, "notes_on_the_results": {"notes": ["Electrons, whose edge lies at a point near k = (−0.06, 0.2, 0.31): 4.98 mₑ at 9° from [111], 22.8 at 12° from a and 61 at 12° from [01−1], with a harmonic mean of 11.5. Their density-of-states mass, that of one band with both spins which would hold as many carriers as all their valleys do, is 8.03 mₑ. At the edge's own wavevector, the next band of its spin lies 0.19 eV higher. Among the states within 0.1 eV of the edge, that vertical distance falls to about 0.15 eV. The other spin's edge lies about 0.01 eV higher.", "The gap of these bands, 0.56 eV, is well under HSE06's, 1.05, so their edges may be other states than the real ones, or have other shapes.", "The remaining notes are on the crystal's structure and ground state.", "Its opposed Nb moments are equal, as in an antiferromagnet, and it counts as ferrimagnetic only because no symmetry relates their sites."], "on_the_method": {"known_error": "We have no test on magnets or on bands as narrow as its electrons' and holes', whose masses depend strongly on the functional, and whose real carriers often hop as small polarons."}}, "run_times": {"this_property": ["r²SCAN+rVV10 single point with band energies, 8 runs (32 atoms, 48 k-points, spin-polarised): from 61 s (bands at 1 k-point) to 5.2 min (bands at 160 k-points) on 16 vCPUs (AMD EPYC), summing to 28 min.", "BoltzTraP2, band interpolation and Boltzmann transport (32 atoms, 28 bands, 271 irreducible k-points): 8 s on 4 vCPUs (AMD EPYC).", "Together these used 7.5 vCPU-hours."]}}